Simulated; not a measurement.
{"formula": "WSi2", "space_group": "P6_222", "property": "Seebeck coefficient against doping and temperature", "of": {"carriers": "holes"}, "method": {"name": "Boltzmann equation at a constant relaxation time, on HSE06's bands with spin–orbit coupling, as our own script fitted them to its levels and r²SCAN's", "program": "The DFT code and BoltzTraP2 26.3.1", "known_error": "In our tests on five undoped semimetals at 300 K, it had the wrong sign in two, and missed the measured coefficients by 8 to 79 μV/K, while it gave another, Fe₂VAl, a false gap of about 1 eV. In later tests with the DFT code on ScAs and WSi₂, whose bands overlap by over 1 eV, it had the right signs, and missed their small coefficients by up to 7 μV/K. In our tests on 16 doped crystals with gaps under 1 eV in r²SCAN, it missed 66 measured coefficients by 20 μV/K in the median, and nine in ten by under 70."}, "notes": ["BoltzTraP2 interpolated the bands from 214 k-points that symmetry leaves distinct, and misses further points near the edges by about 2 meV.", "In an intermetallic compound of a transition metal, HSE06 can make the gap far too wide.", "Each mass is that of one parabolic band with as many holes and the same conductivity or Seebeck coefficient. Those are of the holes alone, and count the undoped crystal's own among them.", "The values without an axis are for grains of all orientations side by side.", "While one sign of carrier conducts, the coefficient depends on how the relaxation time changes with energy, and not on its length. The second set of values has scattering in proportion to the density of states, which in doped crystals missed measurements by more, nearly always falling short, and sometimes had the wrong sign.", "Doping only moves the Fermi level in the static crystal's bands, which is crude at 10²¹ per cm³. Phonon drag and polarons are left out, and whether the crystal can be so doped or so heated isn't calculated.", "The remaining notes are on the crystal's structure and ground state.", "A real form can lie above another if it is made at high pressure or temperature. DFT can also misrank two forms, as r²SCAN puts rutile above anatase, and hcp Co above bcc.", "In an intermetallic compound, boride, carbide or silicide of a transition metal, the gap in r²SCAN can be too wide as well as too narrow."], "caution": "Some of these results are doubtful; see the notes after them.", "values": {"net_doping_per_cm3": [1e+18, 1e+19, 1e+20, 1e+21], "seebeck_coefficient_microvolt_per_K": {"300 K": [492, 297, 124, 43], "600 K": [117, 365, 206, 83], "900 K": [12, 127, 253, 117]}, "seebeck_coefficient_with_scattering_by_density_of_states_microvolt_per_K": {"300 K": [440, 247, 86, 9], "600 K": [133, 310, 148, 22], "900 K": [89, 160, 185, 44]}, "seebeck_coefficient_by_axis_microvolt_per_K": {"a": {"300 K": [491, 296, 123, 34], "600 K": [74, 356, 199, 67], "900 K": [-48, 73, 236, 97]}, "c": {"300 K": [493, 298, 126, 51], "600 K": [182, 377, 214, 100], "900 K": [105, 206, 273, 136]}}, "conductivity_over_relaxation_time_1e18_per_ohm_m_s": {"300 K": [0.059, 0.58, 5.7, 50], "600 K": [0.18, 0.58, 5.5, 48], "900 K": [1.3, 1.4, 5.3, 46]}, "conductivity_over_relaxation_time_by_axis_1e18_per_ohm_m_s": {"a": {"300 K": [0.051, 0.51, 5.0, 38], "600 K": [0.17, 0.5, 4.7, 36], "900 K": [1.2, 1.3, 4.4, 33]}, "c": {"300 K": [0.073, 0.73, 7.1, 72], "600 K": [0.22, 0.74, 7.0, 72], "900 K": [1.5, 1.7, 7.2, 72]}}, "undoped_seebeck_coefficient_microvolt_per_K": {"300 K": -52, "600 K": -31, "900 K": -2}, "undoped_seebeck_coefficient_with_scattering_by_density_of_states_microvolt_per_K": {"300 K": -136, "600 K": 14, "900 K": 80}, "undoped_seebeck_coefficient_by_axis_microvolt_per_K": {"a": {"300 K": -80, "600 K": -77, "900 K": -62}, "c": {"300 K": -11, "600 K": 43, "900 K": 92}}, "undoped_conductivity_over_relaxation_time_1e18_per_ohm_m_s": {"300 K": 0.0012, "600 K": 0.18, "900 K": 1.3}, "undoped_conductivity_over_relaxation_time_by_axis_1e18_per_ohm_m_s": {"a": {"300 K": 0.0011, "600 K": 0.16, "900 K": 1.2}, "c": {"300 K": 0.0014, "600 K": 0.2, "900 K": 1.5}}, "undoped_carriers_of_each_sign_per_cm3": {"300 K": 9300000000000000.0, "600 K": 1.5e+18, "900 K": 1.3e+19}, "fermi_level_below_the_valence_band_top_eV": {"300 K": [-0.08, -0.02, 0.07, 0.31], "600 K": [-0.18, -0.1, 0.04, 0.29], "900 K": [-0.18, -0.16, -0.01, 0.27]}, "conductivity_mass_in_electron_masses": {"300 K": [0.48, 0.48, 0.5, 0.57], "600 K": [0.51, 0.51, 0.52, 0.59], "900 K": [0.54, 0.54, 0.54, 0.61]}, "seebeck_mass_in_electron_masses": {"300 K": [0.99, 0.99, 1.0, 1.4], "600 K": [1.1, 1.1, 1.1, 1.5], "900 K": [1.2, 1.2, 1.2, 1.5]}, "highest_power_factor_over_relaxation_time_1e10_W_per_m_K2_s": {"300 K": 9.0, "600 K": 33, "900 K": 63}, "doping_at_that_power_factor_per_cm3": {"300 K": 1e+21, "600 K": 1e+21, "900 K": 1e+21}, "seebeck_coefficient_at_that_power_factor_microvolt_per_K": {"300 K": 43, "600 K": 83, "900 K": 117}, "with_a_coefficient_of_at_least_100_microvolt_per_K": {"highest_power_factor_over_relaxation_time_1e10_W_per_m_K2_s": {"300 K": 8.7, "600 K": 31}, "doping_at_that_power_factor_per_cm3": {"300 K": 1e+20, "600 K": 6e+20}, "seebeck_coefficient_at_that_power_factor_microvolt_per_K": {"300 K": 126, "600 K": 101}}, "gap_of_these_bands_eV": 0.41}, "structure": {"cell": {"a": 4.58, "c": 6.609}, "sites": [["W", "3c", 0.5, 0, 0], ["Si", "6i", 0.1636, 0.3272, 0]], "relaxed_in": "r²SCAN", "starting_structure": "a calculated one from the Materials Project"}, "ground_state": {"method": "r²SCAN", "program": "dft", "energy_above_hull_meV_per_atom": 72, "magnetic_order": "none"}, "notes_on_the_results": {"notes": ["The bands are r²SCAN's, corrected by a fit to HSE06's own levels at 54 k-points. Near the edges the fit misses a point that is left out of it by about 3 meV, on average.", "The bands have a gap of 0.41 eV, against a gap of 0.10 eV in r²SCAN with spin–orbit coupling.", "Within 0.3 eV of their top, the valence bands have maxima at L (3 valleys) and at a point near k = (0, 0, 0.35) (2 valleys, with one spin, 0.23 eV lower). Here k is in the reciprocal axes of the conventional cell. Valleys with a barrier of under 15 meV between them count as one. Where the coupling parts the spins, a valley that is named for a point may lie beside it.", "The undoped crystal's own electrons and holes change the coefficient by 10 μV/K or more up to 10¹⁹ per cm³ at 600 K and up to 10²⁰ at 900 K, and the second set's often at heavier doping and lower temperature too. Those values hang on the gap, and on giving electrons and holes the same relaxation time.", "The undoped values hang on the gap, and the coefficient above all on the assumption that electrons and holes have the same relaxation time. At 600 and 900 K the two sets disagree even in its sign, so the bands alone don't settle it. At 300 K they hold only for a perfect crystal, since a real one's defects can outnumber so few carriers.", "The highest power factor is sought among the dopings of 10¹⁷ to 10²¹ per cm³ that give the coefficient the carriers' own sign, and leave the Fermi level within 0.5 eV of the gap. At 300, 600 and 900 K it is still rising at one of those limits. At 300 and 600 K its coefficient is under 100 μV/K in size, so the carriers' own conduction of heat would leave a poor thermoelectric.", "The remaining notes are on the crystal's structure and ground state.", "The crystal lies 72 meV per atom above another structure of this formula, a measured one (COD 1532195) in space group I4/mmm."]}, "run_times": {"this_property": ["r²SCAN+SOC single point with band energies, 5 runs (9 atoms, 245 k-points): from 8 s (bands at 8 k-points) to 24 s (bands at 149 k-points) on 16 vCPUs (AMD EPYC), summing to 65 s.", "Gaussian-process model of a hybrid's correction to the bands, 3 runs: 1 to 2 s each on 4 vCPUs (AMD EPYC), summing to 5 s.", "HSE06+SOC single point with band energies, 2 runs (9 atoms, 48 k-points, light settings): 73 s (bands at 26 k-points) and 80 s (bands at 20 k-points) on 16 vCPUs (AMD EPYC).", "BoltzTraP2, band interpolation and Boltzmann transport (9 atoms, 12 bands, 214 irreducible k-points): 8 s on 4 vCPUs (AMD EPYC).", "BoltzTraP2, band interpolation and search for valleys (9 atoms, 12 bands, 214 irreducible k-points): 4 s on 4 vCPUs (AMD EPYC).", "Together these used 59 vCPU-minutes."]}}